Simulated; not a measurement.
{"series": "Adsorption of H2S on β-Ga₂O₃(010), beyond DFT", "what_changes": "how the surface is ended", "about": "These values are gathered from the members' own records, and the series may have further members that aren't given here. A pair of members is compared in the methods that have both. The methods disagree on it if two put it in opposite orders, each by more than any stated margin, and it's otherwise too close to tell if one is within that margin. Signs are counted likewise. A percentage is null where the mean size is within the margin. Agreement between methods doesn't show that they're right.", "quantities": [{"quantity": "adsorption energy, in eV", "methods_and_checks": ["Plane-wave PAW DFT, with one adsorbate in a periodic slab's cell. A learned potential proposed the poses, r²SCAN+rVV10 relaxed the best, and the other functionals took its lowest structure, which they relaxed again on metals and left as it was elsewhere, so another form may be lower in them. Each value is for the lowest structure found in which the adsorbate stays whole, counted from the clean slab and the free adsorbate, and is negative for binding. A member that reacted in every start, or in effect in its lowest structure, is missing. Reactions weren't searched for and no barrier was calculated, so a member with no remark on a lower product may be only metastable too. Members can also differ in their cell, as each one's coverage shows, and unlike surfaces in their slab's thickness and in how fully they're ended. The methods beyond DFT are single points on r²SCAN+rVV10's structures. The RPA takes the whole slab and PBEsol's orbitals, and rSE adds renormalised single excitations. A CCSD(T)-corrected value is RPA+rSE's on the slab, or failing that r²SCAN+rVV10's, plus CCSD(T)'s difference from it on a capped cluster."], "members": [{"member": "bare β-Ga₂O₃(010)", "note": "0.7 per nm²; S bonded to the surface's Ga at 2.44 Å, hydrogen-bonded; counted from a metastable form of the clean slab; the search also met a lower product of a reaction, at -2.76 eV in r²SCAN+rVV10; in r²SCAN+rVV10 its class is unchecked against measurements; in RPA+rSE its class passed our check against measurements", "RPA+rSE": -0.92, "RPA": -0.75, "r²SCAN+rVV10": -1.07, "rev-vdW-DF2": -0.95, "RPBE-D3": -0.84, "HSE06-D3": -1.05, "ωB97M-V": -0.9}, {"member": "fluorinated β-Ga₂O₃(010), with 2.9 terminal F and 8.7 bridging F per nm²", "note": "0.7 per nm²; S bonded to the surface's Ga at 2.38 Å, hydrogen-bonded; counted from a metastable form of the clean slab; in r²SCAN+rVV10 its class is unchecked against measurements; in RPA+rSE its class is unchecked against measurements", "RPA+rSE": -1.11, "RPA": -1.02, "r²SCAN+rVV10": -1.27, "rev-vdW-DF2": -1.13, "RPBE-D3": -0.96, "HSE06-D3": -1.25, "ωB97M-V": -1.12}, {"member": "hydroxylated β-Ga₂O₃(010), with 5.8 terminal OH and 5.8 bridging OH per nm²", "note": "0.7 per nm²; S partly bonded to the surface's Ga at 2.69 Å, hydrogen-bonded; counted from a metastable form of the clean slab; in r²SCAN+rVV10 its class is unchecked against measurements; in RPA+rSE its class is unchecked against measurements", "RPA+rSE": -0.56, "RPA": -0.37, "r²SCAN+rVV10": -0.62, "rev-vdW-DF2": -0.51, "RPBE-D3": -0.52, "HSE06-D3": -0.59, "ωB97M-V": -0.52}], "agreement": {"margin": 0.05, "all methods": {"on_each_member's_sign": {"agree": 3, "disagree": 0}, "on_each_pair's_order": {"agree": 3, "disagree": 0}}, "RPA against RPA+rSE": {"on_each_member's_sign": {"agree": 3, "disagree": 0}, "on_each_pair's_order": {"agree": 3, "disagree": 0}, "mean_difference": 0.15, "mean_absolute_difference_as_percent_of_the_mean_size": 17.4, "mean_absolute_difference_in_changes_between_members_as_percent_of_their_mean_size": 18.2}, "r²SCAN+rVV10 against RPA+rSE": {"on_each_member's_sign": {"agree": 3, "disagree": 0}, "on_each_pair's_order": {"agree": 3, "disagree": 0}, "mean_difference": -0.123, "mean_absolute_difference_as_percent_of_the_mean_size": 14.3, "mean_absolute_difference_in_changes_between_members_as_percent_of_their_mean_size": 18.2}, "rev-vdW-DF2 against RPA+rSE": {"on_each_member's_sign": {"agree": 3, "disagree": 0}, "on_each_pair's_order": {"agree": 3, "disagree": 0}, "mean_difference": 0.0, "mean_absolute_difference_as_percent_of_the_mean_size": 3.9, "mean_absolute_difference_in_changes_between_members_as_percent_of_their_mean_size": 14.5}, "RPBE-D3 against RPA+rSE": {"on_each_member's_sign": {"agree": 3, "disagree": 0}, "on_each_pair's_order": {"agree": 3, "disagree": 0}, "mean_difference": 0.09, "mean_absolute_difference_as_percent_of_the_mean_size": 10.4, "mean_absolute_difference_in_changes_between_members_as_percent_of_their_mean_size": 20.0}, "HSE06-D3 against RPA+rSE": {"on_each_member's_sign": {"agree": 3, "disagree": 0}, "on_each_pair's_order": {"agree": 3, "disagree": 0}, "mean_difference": -0.1, "mean_absolute_difference_as_percent_of_the_mean_size": 11.6, "mean_absolute_difference_in_changes_between_members_as_percent_of_their_mean_size": 20.0}, "ωB97M-V against RPA+rSE": {"on_each_member's_sign": {"agree": 3, "disagree": 0}, "on_each_pair's_order": {"agree": 3, "disagree": 0}, "mean_difference": 0.0167, "mean_absolute_difference_as_percent_of_the_mean_size": 2.7, "mean_absolute_difference_in_changes_between_members_as_percent_of_their_mean_size": 9.1}}}]}